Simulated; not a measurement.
{"formula": "Cs2LiScCl6", "space_group": "R-3m", "property": "point defect", "of": {"defect": "Cl vacancy", "site": ["Cl", "18h", 0.1588, 0.8412, 0.4583]}, "method": {"name": "HSE06 supercell at one k-point, with the atoms held where r²SCAN+rVV10 left them after a search in PBEsol, and corrected for its size", "program": "VASP 6.6.1, with our DFT code for the band gap and the permittivities, and pydefect 0.10.1 for the correction", "known_error": "Seven anion vacancies' levels were 0.5 eV from measured ones on average."}, "notes": ["Charges from +1 to −1 were calculated, in a supercell of 60 atoms whose images lie 12.5 Å apart. There, at one mean-value k-point, away from Γ, VASP relaxed seven defect structures with PBEsol, and then, with r²SCAN+rVV10, the best at each charge that the defect held. A relaxation stops, often at its first step in the second functional, once it is predicted to gain under 4 meV more in the first or 8 meV in the second, and that gain is counted. One that runs out of steps may have up to 50 meV left. The size correction (after Kumagai and Oba) uses a static permittivity of 7.4 to 8.5 by axis. Of two sites it is on the one that is lowest at a charge of +1, by 0.02 eV in PBEsol. Its other charges were started only there, and on another site its levels may differ.", "The remaining notes are on the crystal's structure and ground state.", "The gap of a halide in r²SCAN+rVV10 is typically 25 to 35% too narrow, by our tests."], "caution": "Some of these results are doubtful; see the notes after them.", "structure": {"cell": {"a": 7.224, "c": 35.647}, "sites": [["Cs", "6c", 0, 0, 0.1261], ["Cs", "6c", 0, 0, 0.2893], ["Li", "6c", 0, 0, 0.4109], ["Sc", "3a", 0, 0, 0], ["Sc", "3b", 0, 0, 0.5], ["Cl", "18h", 0.1588, 0.8412, 0.4583], ["Cl", "18h", 0.1627, 0.8373, 0.0401]], "relaxed_in": "r²SCAN+rVV10", "starting_structure": "a measured one from the Crystallography Open Database"}, "values": {"stable_charges": null, "transition_levels": null}, "ground_state": {"method": "r²SCAN+rVV10", "program": "our DFT code", "energy_above_hull_meV_per_atom": 0, "magnetic_order": "none"}, "notes_on_the_results": {"notes": ["VASP then ran HSE06 on three of the defect's structures and on the perfect cell, with the atoms held. Those are the states that were stable in r²SCAN or might become so, and the hybrid hasn't tested any other charge. The valence-band top is the perfect cell's highest level, moved by r²SCAN's step from its k-point to the true top, and the gap of 5.4 eV is HSE06's by our DFT code.", "Its levels in HSE06 aren't settled, since not every run finished soundly.", "Counting from the valence-band top, the study from r²SCAN+rVV10's energies, in the same gap, has (+1/0) at 4.58 eV.", "These further numbers aren't settled. By HSE06's own states, at +1 and 0, (+1/0) lies 0.66 eV below the conduction-band bottom."]}, "run_times": {"this_property": ["Our DFT code, r²SCAN single point, 2 runs (20 atoms): 8 s (25 k-points) and 22 s (108 k-points) on 4 vCPUs (AMD EPYC).", "Our DFT code, r²SCAN single point with band energies (20 atoms, 25 k-points, bands at 26 k-points): 11 s on 16 vCPUs (AMD EPYC).", "Our DFT code, r²SCAN single point with band energies (20 atoms, 25 k-points, bands at 3 k-points): 10 s on 4 vCPUs (AMD EPYC).", "Our DFT code, HSE06 single point (20 atoms, 16 k-points): 31 s on 16 vCPUs (AMD EPYC).", "Our DFT code, r²SCAN single point with band energies (20 atoms, 32 k-points, bands at 4 k-points): 24 s on 4 vCPUs (Intel Xeon).", "Our DFT code, r²SCAN DFPT Γ-point phonons, permittivity and Born charges with their ground state (20 atoms, 25 k-points, further k-points of its own for the field's response): 31 s on 16 vCPUs (AMD EPYC).", "pydefect, finite-size charge corrections, 7 runs: 1 to 3 s each on 4 vCPUs (AMD EPYC), summing to 18 s.", "Its runs, timed or not, include those on the perfect crystal, and the semilocal search for the defect's structures."]}}